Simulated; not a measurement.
{"formula": "PbC10N2H8Br2", "space_group": "C2/m", "property": "Bader charges", "method": {"name": "r²SCAN+rVV10, with Bader's analysis of the density", "program": "our DFT code", "known_error": "In our tests on over 100 crystals, our DFT code's and VASP's mean charges of an element differed by 0.01 e in the median, and by about 0.3 e at most, in perchlorates, where our DFT code's match a calculation with all the electrons."}, "notes": ["Sites are numbered by element in the order of the structure's list, and are given only where an element's atoms differ by 0.05 e or more.", "A Bader charge is not an oxidation state: in a salt it's usually smaller, and in an alloy it also counts how the atoms share the space.", "Our own script averages the atoms' charges, and gives any maximum of the density on a bond between two like atoms of a non-metal or metalloid to those atoms.", "The values leave out spin–orbit coupling.", "The remaining notes are on the crystal's structure and ground state.", "Without spin–orbit coupling, the gap in r²SCAN+rVV10 of a halide of Tl or Pb is typically about 10% too narrow."], "structure": {"cell": {"a": 12.064, "b": 12.419, "c": 4.135, "beta": 97.69}, "sites": [["N", "4g", 0, 0.2146, 0], ["H", "8j", 0.1475, 0.2228, 0.8], ["H", "8j", 0.1551, 0.4202, 0.7921], ["Pb", "2a", 0, 0, 0], ["C", "4g", 0, 0.4405, 0], ["C", "8j", 0.0823, 0.2701, 0.8902], ["C", "8j", 0.0856, 0.3815, 0.8858], ["Br", "4i", 0.1825, 0, 0.5722]], "relaxed_in": "r²SCAN+rVV10", "starting_structure": "a measured one from the Crystallography Open Database"}, "values": {"mean_charges_e": {"N": -1.34, "H": 0.09, "Pb": 1.24, "C": 0.2, "Br": -0.65}, "charges_of_unlike_sites_e": {"C1": -0.01, "C2": 0.54, "C3": -0.02}, "mean_basin_volumes_Å3": {"N": 15.8, "H": 6.4, "Pb": 24.5, "C": 10.9, "Br": 40.1}}, "ground_state": {"method": "r²SCAN+rVV10", "program": "our DFT code", "energy_above_hull_meV_per_atom": 192, "magnetic_order": "none"}, "notes_on_the_results": {"notes": ["The basins leave out 3% of the cell, where the density is under 0.001 electrons per bohr³."]}, "run_times": {"this_property": ["Our DFT code, r²SCAN+rVV10 single point with Bader charges (23 atoms, 135 k-points): 12 s on 16 vCPUs (AMD EPYC)."]}}